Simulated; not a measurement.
{"formula": "Fe2VAl", "space_group": "Fm-3m", "property": "surface energy and band edges", "of": {"face": "(1 1 1)", "terminations": ["half a plane of Fe, with V at 0.82 Å beneath it as cut", "half a plane of Fe, with Al at 0.82 Å beneath it as cut"]}, "method": {"name": "r²SCAN on a slab, with HSE06 for the band edges that are marked so", "program": "dft", "known_error": "We haven't tested such a face's values against measurement."}, "notes": ["The slab has no spin, so any moment that Fe would take up at the face is left out.", "The surface stress is rough: in our test on one face of a metal, it went from 0.8 to 1.9 N/m with the mesh and the thickness.", "The cut leaves half of one plane on each side, and a face that ends in a whole plane can have very different values.", "The cut breaks 21.6 Fe–Al (2.45 Å), 21.6 Fe–Fe (2.83 Å), 21.6 Fe–V (2.45 Å) and 21.6 V–Al (2.83 Å) bonds per nm², for the two new faces together.", "The slab's two sides differ, so its energy and stress are their means, and any pair of numbers is in the order of the terminations.", "The slab is bare and stoichiometric. A learned potential (PET-OMat) chose its cut and starting positions, from which r²SCAN relaxed it, with its middle held. A reconstruction may have been missed.", "The remaining notes are on the crystal's structure and ground state.", "In an intermetallic compound, boride, carbide or silicide of a transition metal, the gap in r²SCAN can be too wide as well as too narrow."], "caution": "Some of these results are doubtful; see the notes after them.", "structure": {"cell": {"a": 5.657}, "sites": [["Fe", "8c", 0.25, 0.25, 0.25], ["V", "4a", 0, 0, 0], ["Al", "4b", 0.5, 0.5, 0.5]], "relaxed_in": "r²SCAN", "starting_structure": "a calculated one from the Materials Project", "slab": {"atoms": 56, "thickness_A": 22.9, "surface_cell": {"a": 4.0, "b": 6.93, "gamma": 90.0}}}, "values": {"mean_surface_energy_J_per_m2": 3.89, "ionisation_energy_eV": null, "electron_affinity_eV": null, "mean_tensile_surface_stress_averaged_over_directions_N_per_m": 2.1, "outer_atoms_move_out_from_slab_middle_A": [{"Fe": -0.16}, {"Fe": -0.34}]}, "ground_state": {"method": "r²SCAN", "program": "dft", "energy_above_hull_meV_per_atom": 0, "magnetic_order": "none"}, "notes_on_the_results": {"notes": ["Once relaxed, the slab seems to have an electric field inside, which tilts its levels from one face to the other. So its levels are unreliable, and aren't given as values.", "The slab has no gap, because its faces have states of their own or charge passes between them. Moments or a larger reconstruction could open a gap and lower the energy.", "Another cut of this face gives 3.86 J/m², as the mean of its two sides."]}, "run_times": {"this_property": ["The learned potential PET-OMat, first guess at the structure, which DFT may not use (4 atoms): 8 s on 4 vCPUs (Intel Xeon).", "The learned potential PET-OMat, screening and relaxations of candidate slabs, 3 runs (at most 128 atoms): from 22 s (1 face) to 49 s (7 faces) on 16 vCPUs (Intel Xeon), summing to 96 s.", "r²SCAN relaxation in a fixed cell, 4 runs (cell with vacuum): from 43 s (24 atoms, 81 k-points, 3 steps) to 82 s (28 atoms, 63 k-points, 4 steps) on 4 vCPUs (Intel Xeon 6975P-C), summing to 3.8 min.", "r²SCAN relaxation in a fixed cell, 6 runs (cell with vacuum): from 19 s (20 atoms, 36 k-points, 7 steps) to 4.0 min (56 atoms, 54 k-points, 5 steps) on 16 vCPUs (AMD EPYC), summing to 6.4 min.", "r²SCAN relaxation in a fixed cell, 2 runs (40 atoms, cell with vacuum): 6 s (24 k-points, 7 steps) and 6 s (54 k-points, 5 steps) on one H100 GPU.", "r²SCAN single point, 15 runs: from 9 s (4 atoms, 539 k-points) to 5.2 min (40 atoms, 112 k-points, cell with vacuum) on 4 vCPUs, summing to 17 min.", "r²SCAN single point, 10 runs (cell with vacuum): from 18 s (40 atoms, 15 k-points) to 4.9 min (56 atoms, 112 k-points) on 16 vCPUs, summing to 13 min.", "HSE06 single point with band energies (4 atoms, 7×7×7 k-mesh, bands at 2 k-points): 13 s on 16 vCPUs (AMD EPYC).", "r²SCAN single point with band energies (4 atoms, 7×7×7 k-mesh, bands at 1 k-point): 4 s on 4 vCPUs (AMD EPYC).", "HSE06 single point, 4 runs (cell with vacuum): from 4.4 min (20 atoms, 25 k-points) to 79 min (40 atoms, 15 k-points) on 16 vCPUs, summing to 1.9 h.", "HSE06 single point, with its SCF unconverged (20 atoms, 25 k-points, cell with vacuum): 41 s on 16 vCPUs (AMD EPYC).", "Together these used 37 vCPU-hours and 12 s of an H100.", "These runs were for 4 cuts of its faces together."]}}